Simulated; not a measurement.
{"formula": "Eu2VO4", "space_group": "C2/m", "property": "relaxed structure and formation energy", "method": {"name": "r²SCAN+U (U = 1 eV on V)", "program": "dft", "known_error": "On oxides and halides with a U in our tests, it missed measured formation enthalpies by 0.03 eV per atom and volumes by 1% on average. Its competing phases and elements may have used any of our builds. Put on one zero, their energies agreed within 0.13 meV per atom in nine of ten, but about one magnetic run in fifty ended in another state."}, "notes": ["A learned potential took the relaxation's first steps, and DFT finished it. No distortion of lower symmetry was looked for, except any that an order of spins or orbitals brings, so the crystal may be unstable against one.", "The hull is built from a list of measured and predicted phases of these elements, in the same method. Most of those were relaxed by a learned potential and then loosely by DFT, which in a few left the potential's cell as it was.", "The energies of the metals with a U, and of O₂, F₂ and Cl₂, each have a shift that is fitted to measured formation enthalpies.", "The states at the Fermi level are averaged over about 0.1 eV.", "A label such as O1 counts that element's sites, in the structure's order.", "The formation energy is relative to distorted bcc Eu (antiferromagnetic in r²SCAN), V's fitted energy and O₂'s fitted energy.", "r²SCAN can make the volume of a compound of divalent Eu 5% too small.", "r²SCAN+U can choose the wrong magnetic order, or give one to a crystal that really has none.", "With a U, an order of the d orbitals can distort a crystal far more than it really does."], "caution": "Some of these results are doubtful; see the notes after them.", "structure": {"cell": {"a": 13.006, "b": 3.769, "c": 3.855, "beta": 106.98}, "sites": [["Eu", "4i", 0.3555, 0, 0.3544], ["V", "2a", 0, 0, 0], ["O", "2b", 0, 0.5, 0], ["O", "2c", 0, 0, 0.5], ["O", "4i", 0.1677, 0, 0.1689]], "relaxed_in": "r²SCAN+U (U = 1 eV on V)", "before_relaxation": {"source": "a measured one from the Crystallography Open Database", "space_group": "I4/mmm", "cell": {"a": 3.855, "c": 12.306}, "sites": [["Eu", "4e", 0, 0, 0.356], ["V", "2a", 0, 0, 0], ["O", "4c", 0, 0.5, 0], ["O", "4e", 0, 0, 0.166]]}}, "values": {"formation_energy_eV_per_atom": -3.101, "energy_above_hull_meV_per_atom": 0, "band_gap_eV": 0.0, "states_at_fermi_level_per_eV_per_atom": 1.09, "unenhanced_sommerfeld_coefficient_mJ_per_K2_per_mol_of_atoms": 2.58, "density_g_per_cm3": 7.7, "volume_Å3_per_atom": 12.91, "magnetic_order": "ferromagnetic", "kind_of_order_is_decided_in_this_method": false, "net_moment_μB_per_formula_unit": 15.0, "dimensions_of_bonding": 3, "is_polar": false, "nearest_neighbours_Å": {"V–O": 1.88, "Eu–O": 2.34}, "neighbours": {"Eu": "9 O at 2.34 to 2.71 Å", "V": "6 O (2 at 1.88, 2 at 1.93 and 2 at 2.09 Å) [VO₆ octahedron, uneven bonds]", "O1": "2 V at 1.88 Å (180° apart) and 4 Eu (2 at 2.63 and 2 at 2.64 Å)", "O2": "2 V at 1.93 Å (180° apart) and 4 Eu at 2.60 Å", "O3": "1 V at 2.09 Å and 5 Eu (1 at 2.34 and 4 at 2.71 Å)"}, "shortest_distances_of_other_pairs_Å": {"Eu–V": 3.23, "Eu–Eu": 3.6, "V–V": 3.77}, "lowest_mixture_of_other_formulas": [{"formula": "Eu3V2O7", "space_group": "Cmc2_1", "share_of_atoms": 0.816, "formation_energy_eV_per_atom": -3.071, "structure_is_by_analogy": true}, {"formula": "Eu6O7", "space_group": "C2/m", "share_of_atoms": 0.177, "formation_energy_eV_per_atom": -3.23, "structure_is_from": "our own calculations"}, {"formula": "V", "share_of_atoms": 0.007}], "energy_above_that_mixture_meV_per_atom": -23}, "measured": ["Measured at an unlisted temperature, in space group I4/mmm: a = 3.855 Å and c = 12.306 Å (Ramanujachary et al., Materials Research Bulletin 34, 803, 1999; COD 1521813). The relaxed volume is 1.2% smaller. The relaxed crystal is less symmetric than the measured one: its cell's shape differs by strains of up to 1.9%, and its atoms are displaced by up to 0.02 Å.", "Measured on Eu2VO4 (I4/mmm): volume 13.06 Å³/atom (diffraction).", "Measured on Eu2VO4 (I4/mmm): volume 13.22 Å³/atom (diffraction)."], "notes_on_the_results": {"notes": ["The crystal's structure is within 0.1 Å of space group I4/mmm.", "The crystal's relaxation began in space group I4/mmm with 7 atoms in the primitive cell, and didn't keep that symmetry.", "Through its 9 O, Eu shares faces with 5 Eu and 4 V, edges with 4 Eu, and corners with 8 Eu and 1 V. Through its 6 O, V shares faces with 8 Eu, and corners with 2 Eu and 4 V (V–O–V 180°).", "Learned potentials relaxed some other structures of this formula and put them higher, and DFT didn't calculate them, so one may still be lower.", "The lowest calculated mixture of competing phases rests on the fitted energy of V, with which that metal's compounds are usually off by 0.1 eV for each of its atoms, and seldom by over 0.3. Alloys and other metal-rich compounds of V are left out in r²SCAN+U, and one of them might lower the mixture.", "The magnetic order is undecided, since an order that lay near or below parallel spins in rougher runs has no final run on this structure.", "Relaxing the crystal in its magnetic order failed or led to another order, so its structure is not its own minimum.", "Occupations of the d shells' natural orbitals, out of 1 for each spin, with U = 1 eV on V: V, majority 0.92, 0.69, 0.38, 0.29, 0.25 and minority 0.25, 0.23, 0.12, 0.10, 0.09.", "The electrons with a U may settle in several states, and this is the lowest that a search found in this cell. The orbitals with a U have less symmetry than the starting structure, and the atoms were free to follow.", "It has no gap, as the valence and conduction bands overlap, by at least 0.27 eV. r²SCAN puts europium's filled 4f states too high, which often closes a gap, and then makes its magnetic order unreliable. In that functional the crystal's electrons nearly fill whole bands, so the real one may well be a semiconductor."]}, "run_times": {"relaxation_and_ground_state": ["r²SCAN+U single point, 18 runs (spin-polarised): from 9 s (7 atoms, 100 k-points) to 38 s (7 atoms, 1,176 k-points) on 4 vCPUs, summing to 5.6 min.", "r²SCAN+U single point, 12 runs (spin-polarised): from 9 s (14 atoms, 144 k-points, light settings) to 46 s (28 atoms, 144 k-points, light settings) on 16 vCPUs (AMD EPYC), summing to 4.5 min.", "r²SCAN+U search for the lowest filling of the orbitals, 2 runs (spin-polarised, light settings): 24 s (14 atoms, 16 k-points) and 85 s (7 atoms, 32 k-points) on 4 vCPUs.", "r²SCAN+U relaxation, 9 runs (spin-polarised): from 10 s (7 atoms, 400 k-points, 7 steps) to 92 s (14 atoms, 588 k-points, 9 steps) on 16 vCPUs (AMD EPYC), summing to 5.2 min.", "r²SCAN+U single point, 5 runs (spin-polarised): from 22 s (7 atoms, 288 k-points, light settings) to 2.4 min (7 atoms, 1,176 k-points) on 4 vCPUs, summing to 6.0 min.", "r²SCAN+U relaxation (7 atoms, 400 k-points, spin-polarised, 7 steps): 33 s on 16 vCPUs (AMD EPYC).", "r²SCAN+U single point with band energies, 2 runs (7 atoms, 972 k-points, spin-polarised): 17 s (bands at 20 k-points) and 27 s (bands at 614 k-points) on 16 vCPUs (AMD EPYC).", "Together these used 3.8 vCPU-hours."]}}